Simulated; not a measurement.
{"series": "Capture at the levels of N_Ga in wurtzite GaN", "what_changes": "the charge", "about": "These values are gathered from the members' own records, and the series may have further members that aren't given here. A pair of members is compared in the methods that have both. The methods disagree on it if two put it in opposite orders, each by more than any stated margin, and it's otherwise too close to tell if one is within that margin. Signs are counted likewise. A percentage is null where the mean size is within the margin. Agreement between methods doesn't show that they're right.", "quantities": [{"quantity": "the level above the valence band, in eV", "methods_and_checks": ["DFT, in supercells of 120 to 224 sites, with the screened hybrid HSE06, r²SCAN with 1/ε∞ of exact exchange (DD-r²SCAN), the middle-range hybrid HISS and plain r²SCAN. Each has its own band edges and its own curves, along the line between the two charges' minima. A small v is a vacancy. HSE06's levels passed their lab check, missing 55 measured ones, mostly in Si, Ge and GaN, by 0.13 eV on average (10% of the gap), while HISS's and r²SCAN's failed it. HSE06's differences within a host missed by 0.14 eV, nearly their own mean size, its only three in oxides were about 0.4 eV too shallow, and no gate oxide or silicon nitride was checked."], "members": [{"member": "(+3/+2)", "note": "It's outside the gap in r²SCAN.", "HSE06": 0.29, "DD-r²SCAN": 0.6, "HISS": 0.74, "r²SCAN": -0.17}, {"member": "(+2/+1)", "note": "Its own record has further notes.", "HSE06": 1.03, "DD-r²SCAN": 1.18, "HISS": 1.32, "r²SCAN": 0.42}, {"member": "(+1/0)", "HSE06": 1.85, "DD-r²SCAN": 2.08, "HISS": 2.21, "r²SCAN": 1.38}, {"member": "(-1/-2)", "note": "Its own record has further notes.", "HSE06": 2.67, "DD-r²SCAN": 2.77, "HISS": 2.88, "r²SCAN": 2.19}], "agreement": {"margin": 0.03, "all methods": {"on_each_pair's_order": {"agree": 6, "disagree": 0}}, "DD-r²SCAN against HSE06": {"on_each_member's_sign": {"agree": 4, "disagree": 0}, "on_each_pair's_order": {"agree": 6, "disagree": 0}, "mean_difference": 0.198, "mean_absolute_difference_as_percent_of_the_mean_size": 13.5, "mean_absolute_difference_in_changes_between_members_as_percent_of_their_mean_size": 8.9}, "HISS against HSE06": {"on_each_member's_sign": {"agree": 4, "disagree": 0}, "on_each_pair's_order": {"agree": 6, "disagree": 0}, "mean_difference": 0.327, "mean_absolute_difference_as_percent_of_the_mean_size": 22.4, "mean_absolute_difference_in_changes_between_members_as_percent_of_their_mean_size": 9.9}, "r²SCAN against HSE06": {"on_each_pair's_order": {"agree": 6, "disagree": 0}, "mean_difference": -0.505, "mean_absolute_difference_as_percent_of_the_mean_size": 34.6, "mean_absolute_difference_in_changes_between_members_as_percent_of_their_mean_size": 5.8}}}, {"quantity": "the mean of the two charges' relaxation energies, in eV", "methods_and_checks": ["DFT, in supercells of 120 to 224 sites, with the screened hybrid HSE06, r²SCAN with 1/ε∞ of exact exchange (DD-r²SCAN), the middle-range hybrid HISS and plain r²SCAN. Each has its own band edges and its own curves, along the line between the two charges' minima. A small v is a vacancy. These missed their lab check: 20 in HSE06, mostly in GaN, were too large by 0.17 eV on average (53% of their mean), as an offset and not a factor, though changes within a host were good to 28%."], "members": [{"member": "(+3/+2)", "note": "r²SCAN's rests on an extended curve.", "DD-r²SCAN": 0.71, "HISS": 0.77, "r²SCAN": 0.59}, {"member": "(+2/+1)", "note": "Its own record has further notes.", "HSE06": 0.86, "DD-r²SCAN": 0.89, "HISS": 1.02, "r²SCAN": 0.73}, {"member": "(+1/0)", "HSE06": 0.64, "DD-r²SCAN": 0.68, "HISS": 0.74, "r²SCAN": 0.6}, {"member": "(-1/-2)", "note": "Its own record has further notes.", "HSE06": 0.87, "DD-r²SCAN": 0.88, "HISS": 1.07, "r²SCAN": 0.66}]}, {"quantity": "the classical barrier to capturing an electron, in eV, where the level is in the gap and the curves give one under 2.5", "methods_and_checks": ["DFT, in supercells of 120 to 224 sites, with the screened hybrid HSE06, r²SCAN with 1/ε∞ of exact exchange (DD-r²SCAN), the middle-range hybrid HISS and plain r²SCAN. Each has its own band edges and its own curves, along the line between the two charges' minima. A small v is a vacancy. These missed their lab check: half of 16 in HSE06 were 0.12 to 2.3 eV where the measured activation energy is under 0.09, so a high one doesn't show that the real capture is slow."], "members": [{"member": "(+3/+2)", "note": "DD-r²SCAN's rests on an extended curve."}, {"member": "(+2/+1)", "note": "Its own record has further notes."}, {"member": "(+1/0)"}, {"member": "(-1/-2)", "note": "Its own record has further notes.", "HSE06": 0.04, "DD-r²SCAN": 0.0, "HISS": 0.0, "r²SCAN": 0.09}]}, {"quantity": "the classical barrier to capturing a hole, in eV, where the level is in the gap and the curves give one under 2.5", "methods_and_checks": ["DFT, in supercells of 120 to 224 sites, with the screened hybrid HSE06, r²SCAN with 1/ε∞ of exact exchange (DD-r²SCAN), the middle-range hybrid HISS and plain r²SCAN. Each has its own band edges and its own curves, along the line between the two charges' minima. A small v is a vacancy. These missed their lab check: half of 16 in HSE06 were 0.12 to 2.3 eV where the measured activation energy is under 0.09, so a high one doesn't show that the real capture is slow."], "members": [{"member": "(+3/+2)", "HSE06": 0.06, "DD-r²SCAN": 0.0, "HISS": 0.0}, {"member": "(+2/+1)", "note": "Its own record has further notes.", "HSE06": 0.03, "DD-r²SCAN": 0.08, "HISS": 0.03, "r²SCAN": 0.02}, {"member": "(+1/0)", "note": "HSE06's, DD-r²SCAN's, HISS's and r²SCAN's rest on an extended curve. In HISS the carrier moves to other atoms on the way to the valence band, and the curves follow it."}, {"member": "(-1/-2)", "note": "Its own record has further notes. HSE06's, DD-r²SCAN's, HISS's and r²SCAN's rest on an extended curve."}]}]}